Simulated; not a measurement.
{"formula": "YNiCu4", "space_group": "P-6m2", "property": "relaxed structure and formation energy", "method": {"name": "r²SCAN", "program": "dft", "known_error": "On alloys and other crystals with few anions or none in our tests, it missed measured formation enthalpies by 0.05 eV per atom and volumes by 1.5% on average. Its competing phases and elements may have used one too. Put on one zero, their energies agreed within 0.13 meV per atom in nine of ten, but about one magnetic run in fifty ended in another state."}, "notes": ["A learned potential took the relaxation's first steps, and DFT finished it. No distortion of lower symmetry was looked for, except any that an order of spins or orbitals brings, so the crystal may be unstable against one.", "The hull is built from a list of measured and predicted phases of these elements, in the same method. Most of those were relaxed by a learned potential and then loosely by DFT, which in a few left the potential's cell as it was.", "In our tests the cohesive energies of 22 transition metals missed by 0.4 eV per atom on average, and a compound carries its elements' errors in proportion.", "The states at the Fermi level are averaged over about 0.1 eV.", "A label such as Cu1 counts that element's sites, in the structure's order.", "The formation energy is relative to hcp Y (ferromagnetic in r²SCAN, unlike the real metal; the moments lower it by about 40 meV per atom), ferromagnetic fcc Ni and fcc Cu.", "Our list of phases has no other structure of this formula, so none was compared."], "structure": {"cell": {"a": 4.948, "c": 4.016}, "sites": [["Y", "1a", 0, 0, 0], ["Ni", "1c", "1/3", "2/3", 0], ["Cu", "1e", "2/3", "1/3", 0], ["Cu", "3k", 0.4991, 0.5009, 0.5]], "relaxed_in": "r²SCAN", "before_relaxation": {"source": "a guess, made by putting other elements into another crystal's structure, and relaxing or resizing it with learned potentials", "space_group": "P-6m2", "cell": {"a": 4.936, "c": 4.034}, "sites": [["Y", "1a", 0, 0, 0], ["Ni", "1c", "1/3", "2/3", 0], ["Cu", "1e", "2/3", "1/3", 0], ["Cu", "3k", 0.4991, 0.5009, 0.5]]}}, "values": {"formation_energy_eV_per_atom": -0.223, "energy_above_hull_meV_per_atom": 0, "cohesive_energy_eV_per_atom": 4.28, "band_gap_eV": 0.0, "states_at_fermi_level_per_eV_per_atom": 0.53, "unenhanced_sommerfeld_coefficient_mJ_per_K2_per_mol_of_atoms": 1.25, "density_g_per_cm3": 7.83, "volume_Å3_per_atom": 14.19, "magnetic_order": "none", "dimensions_of_bonding": 3, "is_polar": false, "nearest_neighbours_Å": {"Cu–Cu": 2.46, "Ni–Cu": 2.46, "Y–Ni": 2.86}, "neighbours": {"Y": "3 Ni at 2.86 Å and 15 Cu (3 at 2.86 and 12 at 3.19 Å)", "Ni": "9 Cu (6 at 2.46 and 3 at 2.86 Å) and 3 Y at 2.86 Å", "Cu1": "6 Cu at 2.47 Å, 3 Y at 2.86 Å and 3 Ni at 2.86 Å", "Cu2": "2 Ni at 2.46 Å, 6 Cu (2 at 2.46, 2 at 2.47 and 2 at 2.49 Å) and 4 Y at 3.19 Å [icosahedron]"}, "lowest_mixture_of_other_formulas": [{"formula": "YCu5", "space_group": "P6/mmm", "share_of_atoms": 0.5, "formation_energy_eV_per_atom": -0.194, "structure_is_from": "the Materials Project"}, {"formula": "YNi2Cu3", "space_group": "P6/mmm", "share_of_atoms": 0.5, "formation_energy_eV_per_atom": -0.243, "structure_is_by_analogy": true}], "energy_above_that_mixture_meV_per_atom": -5}, "notes_on_the_results": {"notes": ["The relaxed crystal is itself among the listed phases, one built by analogy with a form of HoNiCu₄.", "No lower state came from starting with parallel or opposed spins."]}, "run_times": {"relaxation_and_ground_state": ["The learned potential PET-OMat, first guess at the structure, which DFT may not use (6 atoms): 12 s on 4 vCPUs (AMD EPYC).", "r²SCAN single point, 12 runs: from 7 s (6 atoms, 432 k-points, light settings) to 61 s (12 atoms, 216 k-points, spin-polarised, light settings) on 4 vCPUs (AMD EPYC), summing to 4.3 min.", "r²SCAN relaxation, 2 runs (6 atoms): 19 s (576 k-points, 5 steps) and 28 s (1,200 k-points, 4 steps) on 4 vCPUs (AMD EPYC).", "r²SCAN single point with band energies (6 atoms, 640 k-points, bands at 209 k-points): 15 s on 4 vCPUs (AMD EPYC).", "Together these used 22 vCPU-minutes."]}}